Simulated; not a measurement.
{"formula": "AgCoO2", "space_group": "P6_3/mmc", "property": "point defect", "of": {"defect": "N on O's site"}, "method": {"name": "HSE06 supercell at one k-point, with the atoms held where r²SCAN left them after a search in PBEsol, and corrected for its size", "program": "VASP 6.6.1, with our DFT code for the band gap and the permittivities, and pydefect 0.10.1 for the correction"}, "notes": ["Charges from +1 to −1 were calculated, in a supercell of 96 atoms whose images lie 9.9 Å apart. There, at one mean-value k-point, away from Γ, VASP relaxed eight defect structures with PBEsol, and then, with r²SCAN, the best at each charge that the defect held. A relaxation stops, often at its first step in the second functional, once it is predicted to gain under 4 meV more in the first or 8 meV in the second, and that gain is counted. One that runs out of steps may have up to 50 meV left. The size correction (after Kumagai and Oba) uses a static permittivity of 11.3 to 13.0 by axis.", "Only the nearest neighbours are listed, so longer bonds may be left out. The host's Co may turn high-spin beside a defect, which wasn't sought, so lower states may have been missed.", "HSE06 may make the gap of a non-magnetic compound of Co far too wide, as it does pyrite's by over 1 eV, so levels may lie nearer one edge or both than is given.", "The remaining notes are on the crystal's structure and ground state.", "r²SCAN puts Cu's and Ag's filled d levels too high, so such a compound's gap is typically 0.8 to 1.5 eV too narrow, and can close."], "structure": {"cell": {"a": 2.859, "c": 12.282}, "sites": [["Ag", "2c", "1/3", "2/3", 0.25], ["Co", "2a", 0, 0, 0], ["O", "4f", "1/3", "2/3", 0.0778]], "relaxed_in": "r²SCAN", "starting_structure": "a calculated one from the Materials Project"}, "values": {"host_band_gap_eV": 2.76, "stable_charges": [0, -1], "transition_levels": [{"charges": "0/-1", "above_valence_band_eV": 1.06, "below_conduction_band_eV": 1.7}]}, "ground_state": {"method": "r²SCAN", "program": "our DFT code", "energy_above_hull_meV_per_atom": 0, "magnetic_order": "none"}, "notes_on_the_results": {"notes": ["VASP then ran HSE06 on two of the defect's structures and on the perfect cell, with the atoms held. Those are the states that were stable in r²SCAN or might become so, and the hybrid hasn't tested any other charge. The valence-band top is the perfect cell's highest level, moved by r²SCAN's step from its k-point to the true top, and the gap of 2.8 eV is HSE06's by our DFT code.", "As the Fermi level rises through the gap, the defect's charge goes from 0 to −1. (0/−1) lies 1.06 eV above the valence-band top and 1.70 eV below the conduction-band bottom. No positive state was found to be stable in the gap.", "Counting from the valence-band top, the study from r²SCAN's energies, in the same gap, has (0/−1) at 1.59 eV.", "At a charge of −1, it has 3 Co at 1.87 Å and 1 Ag at 2.06 Å, where O had 3 Co at 1.91 Å and 1 Ag at 2.12 Å. At a charge of 0, with one unpaired electron and 66% of the atoms' spin on one N and three Co, it has 3 Co at 1.85 Å and 1 Ag at 2.11 Å, where O had 3 Co at 1.91 Å and 1 Ag at 2.12 Å."], "on_the_method": {"known_error": "Only two deep acceptors' levels were checked, which were 0.06 and 0.13 eV deeper than measured."}}, "run_times": {"this_property": ["Our DFT code, r²SCAN single point (8 atoms, 128 k-points): 3 s on 4 vCPUs (AMD EPYC 9R45).", "Our DFT code, HSE06 single point with band energies (8 atoms, 300 k-points, bands at 4 k-points): 50 s on 16 vCPUs (Intel Xeon).", "Our DFT code, r²SCAN single point with band energies (8 atoms, 300 k-points, bands at 4 k-points): 6 s on 4 vCPUs (Intel Xeon).", "Our DFT code, r²SCAN DFPT Γ-point phonons, permittivity and Born charges with their ground state (8 atoms, 363 k-points, further k-points of its own for the field's response): 21 s on 16 vCPUs (AMD EPYC).", "pydefect, finite-size charge corrections, 10 runs: 2 to 3 s each on 4 vCPUs, summing to 27 s.", "Its runs, timed or not, include those on the perfect crystal, and the semilocal search for the defect's structures."]}}